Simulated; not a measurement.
{"property": "capture of carriers at a defect's level", "host": "Hf₀.₅Zr₀.₅O₂ in hafnia's polar orthorhombic form, with Hf and Zr in alternate (001) planes", "formula": "HfZrO4", "space_group": "Pc", "defect": "La on a site of Zr next to N on a site of O", "symbol": "La_Zr–N_O", "level": "(+3/+2)", "lies_on": "site 3 of O's 4 kinds (2 Hf and 2 Zr at a mean 2.19 Å in the crystal)", "series": ["Capture at the levels of La_Zr–N_O in Hf₀.₅Zr₀.₅O₂ in hafnia's polar orthorhombic form, with Hf and Zr in alternate (001) planes", "Capture at the (+3/+2) level of La_Zr in Hf₀.₅Zr₀.₅O₂ in hafnia's polar orthorhombic form, with Hf and Zr in alternate (001) planes, alone and with a neighbouring defect", "Capture at the (+3/+2) level of N_O in Hf₀.₅Zr₀.₅O₂ in hafnia's polar orthorhombic form, with Hf and Zr in alternate (001) planes, alone and with a neighbouring defect"], "method": "Every value is calculated by DFT, and not measured, in our plane-wave PAW DFT code. Each is under its method's name: the screened hybrid HSE06; DD-r²SCAN, which is r²SCAN with a share of 1/ε∞ = 0.205 of unscreened exact exchange; the middle-range hybrid HISS; or plain r²SCAN, whose gap is too narrow. The cell has 144 sites, on r²SCAN's lattice, with one mean-value k-point and smooth cutoffs centred on 510 eV (HSE06 and HISS) and 540 eV (DD-r²SCAN and r²SCAN). Each charge's start came from a search of many sites, shapes and spins in r²SCAN and HSE06, on an earlier build. HSE06 relaxed those starts. To find two states that a downhill path joins, one charge's structure is then given the other charge and relaxed. Each method relaxed both states at those spins, and followed each along the line through the minima, with closed shells kept unpolarised. Lower electronic states were searched for at both minima's structures, and not at the other points. The points take a looser SCF tolerance than the default, which moved a test's energy by under 0.2 meV. Where the carrier leaves its orbital on the defect, the difference of the two curves is extended as a straight line. Levels have Kumagai and Oba's correction (Phys. Rev. B 89, 195205), and count from that method's own band edges. The ions beyond the cell are added, as a second vibration that a point charge displaces, to the relaxation energies, Huang–Rhys factors, light, barriers and cross-sections. Cross-sections follow Alkauskas, Yan and Van de Walle (Phys. Rev. B 90, 075202), on each method's anharmonic curves. All take HSE06's electron–phonon coupling with the bands within 26 meV of the edge, uncorrected for the cell's charge, and a point charge's Sommerfeld factor at HSE06's harmonic mean mass. That analysis is by our own code. There is no spin–orbit coupling, dispersion term, vibrational entropy or narrowing of the gap by vibrations.", "lab_check": {"result": "This kind missed most of the marks that were set before it was compared with measurements. Only its levels passed. The figures are HSE06's, mostly for Si, Ge and GaN, and no gate oxide or silicon nitride was checked.", "levels": "Passed in HSE06 and DD-r²SCAN, and missed in the other two. 55 of 57 were found, and missed by 0.13 eV on average (10% of the gap), and by up to 0.67. DD-r²SCAN's missed by 0.13, HISS's by 0.18 and r²SCAN's by 0.28. Differences within a host missed by 0.14 eV, which is 90% of their mean size, though those over 0.2 eV had the right sign in 93% of pairs. The only three in oxides (Ga₂O₃ and ZnO) were all about 0.4 eV too shallow (34 to 71% of their depth). HSE06's gaps of GaN and AlN are 8% too narrow, and the other hybrids' 5 to 16% too wide. Oxides' gaps may be further off.", "relaxation_energies": "Missed. 20 were too large by 0.17 eV on average (53% of the measured mean), as an offset and not a factor, and the other hybrids' were larger still. In GaN about 0.07 eV of that comes from how the measured ones are defined. Changes within a host were good to 28%, and those over 0.1 eV had the right sign in 96% of pairs. Ten phonon energies were 37% too low, largely as they leave out the ions beyond the cell.", "light": "Missed. All 16 energies were too low, by 0.45 eV on average (17%; DD-r²SCAN's missed by 12% and HISS's by 11%) and by up to 1.3 in ZnO, though changes over 0.2 eV within a host all had the right sign. Ten widths in GaN were within 11% on average, but their order was unreliable.", "cross_sections": "Missed badly. 30 of 44 got a value. The 16 that release under three times their relaxation energy were off by a median factor of 10, and by up to 10⁵. The other 14 were off by a median factor of about 6,000, and by up to 10¹⁰ or more, nearly all too low, as were all 7 at attractive centres.", "barriers": "Missed. The cross-sections' own had a value for only 11, which missed by 0.02 eV on average, or as much as their size. Of the 16 classical barriers on the curves, 8 were under 0.1 eV, and the rest were 0.12 to 2.3 eV. So a high barrier or a small cross-section here doesn't show that the real capture is slow."}, "known_error": "A random sample, of 69 levels of 25 defects, was repeated in HSE06 in a cell about twice as large, at one k-point. In gaps over 2 eV the levels moved by 0.3% of the gap on average, the relaxation energies by 1.5% of their mean and the barriers by 5% of theirs. In narrower gaps those were 1.3%, 7% and 27%, the last mostly in a few cases. Cross-sections typically moved under twofold, but at worst by over 10⁵ (in Ge). By the later, fuller set of those repeats, about one in nine distances between the minima, and one in seven Huang–Rhys factors, moved by 10% or more. Searching 26 crossings in all coordinates changed their barriers by about 20% of their mean, and lowered 5 by over 0.1 eV. In a small cell, VASP's HSE06 repeated 172 sums of the two relaxation energies to 0.3% of their mean in the wider gaps, and to 0.5% in the narrower. In one more it ended in another electronic state, and was 55% higher. A barrier that rests on an extended curve is rough. Searching 61 defects again, with three times the random moves, found a lower state at 7 of their 183 stable charges (4%).", "definitions": "Q is the mass-weighted distance along the straight line from the higher charge's minimum (x = 0) to the lower's (x = 1). A charge's relaxation energy is its energy at the other's structure above its own minimum. Its phonon energy is from the cell's curvature along Q about that minimum, and its Huang–Rhys factor counts the phonons in its relaxation. A barrier on the curves is the least classical energy at which the two states meet, with the carrier at its band's edge. Tunnelling or a crossing off the line can make a real activation energy far lower, and a repulsive centre's field adds to it. Marcus's is (released − λ)²/4λ, for the mean relaxation energy λ, where the two are within twofold. A capture is inverted if it releases more than the final charge's relaxation energy. Light's energies are vertical ones, between the level and that band's edge. They're given where they lie in the gap and both charges keep the carrier on the defect, and don't show that it glows. A width is at half height, for a Gaussian. It takes one vibration along the line for all those in the cell, and so is narrower than they would give wherever soft and stiff ones both take part. A cross-section is for direct capture by many phonons alone, into one final structure, and is the coefficient over √(3kT/m), with the density-of-states mass. It leaves out capture through excited or hydrogen-like states, other vibrations, Auger capture and light, so a real one can be far larger. The carrier is taken to be in its band, though many oxides trap holes by themselves. A host's atom between the sites, with an empty site beside it, has sometimes just swung aside by about 1 Å, with its bonds whole. A small v is a vacancy.", "notes_with_values_in_HSE06_unless_they_name_another_method": ["In this host HSE06 traps a hole with no defect, about 0.35 eV from its band's edge. So a defect binds one only by as much as its level is deeper than that.", "Some of these results are doubtful; see the notes after them."], "band_gap_eV": {"HSE06": 5.62, "DD-r²SCAN": 6.33, "HISS": 6.49, "r²SCAN": 4.47}, "level_above_valence_band_eV": {"HSE06": 1.3, "DD-r²SCAN": 1.65, "HISS": 1.8, "r²SCAN": 0.55}, "distance_between_the_minima_u½Å": {"HSE06": 2.62, "DD-r²SCAN": 2.63, "HISS": 2.64, "r²SCAN": 2.51}, "longest_move_of_an_atom_Å": {"HSE06": 0.2, "DD-r²SCAN": 0.21, "HISS": 0.2, "r²SCAN": 0.21}, "part_of_each_relaxation_energy_from_ions_beyond_the_cell_eV": 0.29, "states": [{"charge": 3, "net_spin_μB": 1, "structure_in_HSE06": "One O lies between the sites, with 1 N at 1.36 Å, 2 Hf at 2.23 to 2.26 Å, 3 O at 2.23 to 2.86 Å and 1 La at 3.09 Å. One La lies on a 7-fold site of Zr, with 8 O at 2.26 to 3.09 Å and 1 N at 2.84 Å. One N lies between the sites, with 2 O at 1.30 to 1.36 Å, 1 Zr at 2.29 Å, 2 Hf at 2.35 to 2.94 Å and 1 La at 2.84 Å. A 4-fold site of O is empty, 1.46 Å from the O, 1.90 Å from the La and 1.13 Å from the N. A 4-fold site of O is empty, 1.13 Å from the O, 3.99 Å from the La and 2.44 Å from the N. The two empty sites are 2.53 Å apart. Of the host's other atoms, these have drawn together: Hf–O from 3.28 to 2.09 Å and Zr–O from 3.23 to 2.49 Å.", "relaxation_is_a_rough_one_from_an_extended_curve_in": "r²SCAN", "relaxation_energy_eV": {"HSE06": 1.37, "DD-r²SCAN": 1.42, "HISS": 1.53, "r²SCAN": 1.13}, "phonon_energy_meV": {"HSE06": 34, "DD-r²SCAN": 35, "HISS": 36, "r²SCAN": 34}, "Huang_Rhys_factor": {"HSE06": 35.0, "DD-r²SCAN": 36.0, "HISS": 38.0, "r²SCAN": 29.0}}, {"charge": 2, "net_spin_μB": 0, "structure_in_HSE06": "One O lies between the sites, with 1 N at 1.45 Å, 2 Hf at 2.15 to 2.20 Å, 1 O at 2.34 Å and 1 La at 3.01 Å. One La lies 0.30 Å from a 7-fold site of Zr, with 8 O at 2.27 to 3.01 Å and 1 N at 2.77 Å. One N lies between the sites, with 2 O at 1.40 to 1.45 Å, 1 Hf at 2.13 Å, 1 Zr at 2.25 Å and 1 La at 2.77 Å. A 4-fold site of O is empty, 1.41 Å from the O, 1.86 Å from the La and 1.21 Å from the N. A 4-fold site of O is empty, 1.18 Å from the O, 3.95 Å from the La and 2.55 Å from the N. The two empty sites are 2.53 Å apart. Of the host's other atoms, these have drawn together: Hf–O from 3.28 to 2.20 Å and Zr–O from 3.23 to 2.51 Å.", "relaxation_energy_eV": {"HSE06": 1.61, "DD-r²SCAN": 1.67, "HISS": 1.76, "r²SCAN": 1.46}, "phonon_energy_meV": {"HSE06": 44, "DD-r²SCAN": 45, "HISS": 46, "r²SCAN": 42}, "Huang_Rhys_factor": {"HSE06": 34.0, "DD-r²SCAN": 35.0, "HISS": 35.0, "r²SCAN": 31.0}}], "electron_capture": {"reaction": "La_Zr–N_O(+3) + e⁻ → La_Zr–N_O(+2)", "centre": "attractive", "energy_released_eV": {"HSE06": 4.32, "DD-r²SCAN": 4.68, "HISS": 4.69, "r²SCAN": 3.92}, "barrier_rests_on_an_extended_curve_in": "HSE06, DD-r²SCAN, HISS and r²SCAN", "Marcus's_barrier_eV": {"HSE06": 1.35, "DD-r²SCAN": 1.59, "HISS": 1.41, "r²SCAN": 1.33}, "emitted_light_eV": {"HSE06": 2.71, "DD-r²SCAN": 3.01, "HISS": 2.93, "r²SCAN": 2.46}, "its_width_at_0_K_eV": {"HSE06": 0.64, "DD-r²SCAN": 0.65, "HISS": 0.67, "r²SCAN": 0.61}, "absorbed_light_that_frees_the_carrier_eV": {"DD-r²SCAN": 6.1, "HISS": 6.22}, "doubts_on_the_cross_section": "An attractive centre often captures much faster through its hydrogen-like states.", "direct_multiphonon_cross_section_at_300_K_cm²": {"HSE06": "under 1e-24", "DD-r²SCAN": "under 1e-24", "HISS": "under 1e-24", "r²SCAN": 9e-24}, "in_HSE06": {"coupling_eV_per_u½Å": 0.027, "coupling_taken_at": "La_Zr–N_O(+2)", "Sommerfeld_factor_at_300_K": 28.0}}, "hole_capture": {"reaction": "La_Zr–N_O(+2) + h⁺ → La_Zr–N_O(+3)", "centre": "repulsive", "energy_released_eV": {"HSE06": 1.3, "DD-r²SCAN": 1.65, "HISS": 1.8, "r²SCAN": 0.55}, "barrier_rests_on_an_extended_curve_in": "DD-r²SCAN and r²SCAN", "barrier_on_the_curves_eV": {"HSE06": 0.0, "DD-r²SCAN": 0.01, "HISS": 0.02, "r²SCAN": 0.09}, "Marcus's_barrier_eV": {"HSE06": 0.01, "DD-r²SCAN": 0.0, "HISS": 0.0, "r²SCAN": 0.11}, "emitted_light_eV": {"DD-r²SCAN": 0.23, "HISS": 0.27}, "absorbed_light_that_frees_the_carrier_eV": {"HSE06": 2.91, "DD-r²SCAN": 3.32, "HISS": 3.56, "r²SCAN": 2.01}, "doubts_on_the_cross_section": "The coupling along the line is very weak, as it is where symmetry forbids it, so other vibrations, or a band just past the edge, may carry the capture.", "direct_multiphonon_cross_section_at_300_K_cm²": {"HSE06": 8.7e-21, "DD-r²SCAN": 6.9e-21, "HISS": 6.1e-21, "r²SCAN": 3.3e-22}, "its_range_among_the_hybrids_in_decades": 0.2, "in_HSE06": {"coupling_eV_per_u½Å": 0.0009, "coupling_taken_at": "La_Zr–N_O(+3)", "Sommerfeld_factor_at_300_K": 0.00048, "coefficient_at_300_K_cm³_per_s": 6.4e-14, "cross_section_cm²": {"150 K": 9.6e-22, "450 K": 2.2e-20}, "its_activation_energy_near_300_K_eV": 0.07}}, "agreement_between_methods": {"the_level_lies": {"in the gap's lower half": "HSE06, DD-r²SCAN, HISS and r²SCAN"}, "the_lower_barrier_on_the_curves_is": {"the hole's": "HSE06, DD-r²SCAN, HISS and r²SCAN"}, "the_electron's_capture_is": {"inverted": "HSE06, DD-r²SCAN, HISS and r²SCAN"}, "the_hole's_capture_is": {"not inverted": "HSE06 and r²SCAN", "inverted": "DD-r²SCAN and HISS"}, "range_of_λ_among_the_hybrids_as_percent_of_its_mean": 10}, "atoms_in_HSE06": {"orbital_that_takes_the_carrier": "By Löwdin's projections at x = 0.5 and one k-point, which can make like atoms differ, it has 39% on N1 (mostly p), 25% on O2 (mostly p), 9% on O1 (mostly p) and 6% on Hf2 (mostly d), and 2% on the half of the atoms that is furthest from the defect.", "bonds_and_near_distances_that_change_most_Å_from_+3_to_+2": ["Hf2–N1 2.347 → 2.131", "Zr1–O2 2.352 → 2.158", "Hf1–N1 2.939 → 3.094", "O2–Hf3 2.300 → 2.166", "Hf2–O11 2.092 → 2.203", "O2–Hf2 2.649 → 2.755"], "columns": "atom | place at x = 0, in Å from the defect's middle | move to x = 1, in Å | moments at x = 0 and 1, in μB | Bader charges likewise", "nearest_atoms": ["O1 | 0.25 0.20 0.79 | 0.02 -0.02 -0.05 | 0.12 0.00 | -0.86 -0.95", "La1 | -1.07 -1.05 -1.71 | 0.02 0.03 0.03 | 0.01 0.00 | 2.22 2.22", "N1 | 0.30 1.00 -0.31 | -0.16 0.11 -0.06 | 0.43 0.00 | 0.07 -0.25", "O2 | 0.82 2.17 -0.09 | 0.14 0.05 -0.10 | 0.28 0.00 | -0.77 -0.92", "Hf1 | 1.96 -1.23 0.67 | -0.02 0.04 0.00 | 0.01 0.00 | 2.73 2.74", "O3 | -0.27 -2.88 -2.77 | 0.00 0.01 0.01 | 0.00 0.00 | -1.34 -1.35", "Hf2 | -1.50 1.60 1.05 | 0.08 -0.06 -0.06 | 0.04 0.00 | 2.71 2.71", "Zr1 | 1.62 1.36 -2.15 | -0.03 0.01 0.07 | 0.02 0.00 | 2.69 2.68", "O4 | 0.15 0.02 4.17 | 0.00 -0.01 0.01 | 0.00 0.00 | -1.41 -1.41", "O5 | -1.93 -2.14 0.16 | 0.00 0.00 0.00 | 0.00 0.00 | -1.35 -1.36", "O6 | -3.01 -2.11 -2.69 | 0.01 0.01 0.01 | 0.00 0.00 | -1.34 -1.35", "O7 | -2.33 0.41 -3.18 | 0.00 0.01 0.00 | 0.00 0.00 | -1.39 -1.39", "O8 | 0.51 0.04 -3.22 | -0.01 0.01 0.01 | 0.00 0.00 | -1.37 -1.38", "O9 | -2.59 0.38 -0.41 | -0.04 -0.02 -0.01 | 0.01 0.00 | -1.38 -1.38", "Hf3 | 1.80 4.12 0.64 | -0.03 -0.05 -0.03 | 0.01 0.00 | 2.79 2.79", "O10 | 3.34 2.91 -0.22 | 0.10 0.05 0.04 | 0.02 0.00 | -1.38 -1.38", "O11 | -2.83 2.76 2.19 | 0.01 0.01 0.00 | 0.00 0.00 | -1.39 -1.41"]}, "curves_in_HSE06": {"columns": "x | Q in u½Å | the cell's energy in eV above its own minimum, of La_Zr–N_O(+3) | of La_Zr–N_O(+2). Brackets mark a point that the curve leaves out, as one charge's electrons are changing their state there or before it, and a dash one that wasn't obtained.", "points": ["-1.81 | -4.74 | 2.636 | (6.656)", "-1.31 | -3.43 | 1.395 | (5.034)", "-0.82 | -2.15 | 0.574 | 3.566", "-0.37 | -0.97 | 0.125 | 2.272", "0.00 | 0.00 | 0.000 | 1.322", "0.25 | 0.66 | 0.063 | 0.783", "0.50 | 1.31 | 0.261 | 0.364", "0.75 | 1.97 | 0.601 | 0.095", "1.00 | 2.62 | 1.079 | 0.000", "1.31 | 3.43 | (1.749) | 0.152", "1.61 | 4.21 | – | 0.609", "1.91 | 5.01 | – | 1.404", "2.23 | 5.85 | – | 2.599"]}, "host_crystal": {"primitive_cell_Å": ["0.0000 5.0511 0.0000", "-0.0077 0.0000 5.0781", "5.2654 0.0000 -0.0080"], "supercell_matrix": [[-2, 1, -1], [1, -2, -1], [-1, -2, 1]], "nearest_image_Å": 12.5, "means_over_directions_in_r²SCAN": {"optical_permittivity": 4.88, "static_permittivity": 23.6, "mean_longitudinal_optical_phonon_meV": 83}, "masses_of_one_band_and_valley_in_HSE06": {"electron": {"density_of_states": 1.8, "harmonic_mean": 1.8}, "hole": {"density_of_states": 2.5, "harmonic_mean": 1.7}}}, "notes_on_the_results": {"notes_with_values_in_HSE06_unless_they_name_another_method": ["In La_Zr–N_O(+3), N has left its site.", "La_Zr–N_O(+3) is never the lowest charge (a negative U), by at least 0.04 eV: +4 and +2 are equal at 1.30 eV from the valence band's edge, though their lowest states and its own aren't all on one kind of site.", "This La_Zr–N_O(+2) lies 0.04 eV above the lowest that was found at that charge, which lies on site 2 of O's 4 kinds (2 Hf and 1 Zr at a mean 2.11 Å in the crystal). The level between the two charges' lowest states, which needs a change of site, is at 1.26 eV from the valence band's edge.", "In La_Zr–N_O(+2), N has left its site.", "In HSE06, DD-r²SCAN, HISS and r²SCAN the charge correction of La_Zr–N_O(+3) is large or fits poorly, so the level is less sure."]}, "run_times": ["HSE06 relaxation and search for lower electronic states in our DFT code, 3 runs (144 atoms): 29 to 43 s each on one H100.", "HSE06 in our DFT code: both charges' relaxations, the points of both curves, and the searches for lower electronic states (144 atoms): 242 s on one H100.", "HSE06 relaxation of the perfect supercell, and band edges in the primitive cell, in our DFT code (144 atoms): 24 s on one H200.", "HSE06 electron–phonon couplings with the band edges in our DFT code (144 atoms): 139 s on one H100.", "DD-r²SCAN in our DFT code: both charges' relaxations, the points of both curves, and the searches for lower electronic states (144 atoms): 241 s on one H100.", "DD-r²SCAN relaxation of the perfect supercell, and band edges in the primitive cell, in our DFT code (144 atoms): 24 s on one H200.", "HISS in our DFT code: both charges' relaxations, the points of both curves, and the searches for lower electronic states (144 atoms): 440 s on one H100.", "HISS relaxation of the perfect supercell, and band edges in the primitive cell, in our DFT code (144 atoms): 34 s on one H200.", "r²SCAN in our DFT code: both charges' relaxations, the points of both curves, and the searches for lower electronic states (144 atoms): 1,379 s on 32 vCPUs (Intel Xeon Platinum 8375C).", "r²SCAN relaxation of the perfect supercell, and band edges in the primitive cell, in our DFT code (144 atoms): 17 s on 32 vCPUs (AMD EPYC)."]}